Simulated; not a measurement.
{"formula": "InAlAs2", "space_group": "P-4m2", "property": "band gap under pressure", "method": {"name": "r²SCAN+rVV10, from cells of slightly less and more volume with the shape and atoms relaxed, at 0 K", "program": "dft", "known_error": "In our tests of r²SCAN on nine mostly stiff crystals without moments, the gap's dE/d ln V was on average 1.0 eV from the measured one and its dE/dP 7 meV per GPa, though a soft crystal's error per GPa can be many times that."}, "notes": ["The remaining notes are on the crystal's structure and ground state.", "The gap in r²SCAN+rVV10 is typically 20 to 30% too narrow, by our tests."], "caution": "The crystal's structure or ground state is in some doubt; see the notes after the results.", "structure": {"cell": {"a": 4.144, "c": 5.875}, "sites": [["In", "1a", 0, 0, 0], ["Al", "1c", 0.5, 0.5, 0.5], ["As", "2g", 0, 0.5, 0.2714]], "relaxed_in": "r²SCAN+rVV10", "starting_structure": "a calculated one, made by putting other elements into a structure from the Materials Project or the Crystallography Open Database and relaxing it with the learned potential PET-OMat"}, "values": {"gap_slope_with_pressure_meV_per_GPa": 96.5, "gap_slope_with_log_volume_eV": -6.62, "least_direct_gap_slope_with_log_volume_eV": -6.62, "hydrostatic_bulk_modulus_GPa": 68.6}, "ground_state": {"method": "r²SCAN+rVV10", "program": "dft", "energy_above_hull_meV_per_atom": 12, "band_gap_eV": 1.24, "magnetic_order": "none"}, "notes_on_the_results": {"notes": ["With 2% less and more volume (steps of 0.02 in ln V), and the shape and atoms relaxed, the pressure changes by +1.43 and −1.31 GPa, which is a bulk modulus of 68.6 GPa. Each 1% of volume changes a by 0.33% and c by 0.34%.", "The r²SCAN+rVV10 gap changes by +133 meV when squeezed and by −132 meV when stretched, so dE/d ln V is −6.62 eV and dE/dP is 96.5 meV per GPa.", "The gap stays direct, so the least direct gap has nearly the same slope.", "The remaining notes are on the crystal's structure and ground state.", "Another structure of this formula, one from Alexandria in space group I-42d, lies 12 meV per atom below the crystal."]}, "run_times": {"this_property": ["r²SCAN+rVV10 relaxation in a fixed cell, 5 runs (4 atoms, 392 k-points): from 9 s (1 step) to 17 s (3 steps) on 4 vCPUs (AMD EPYC), summing to 64 s.", "r²SCAN+rVV10 single point with band energies, 3 runs (4 atoms, 96 k-points, bands at 64 k-points): 7 to 8 s each on 4 vCPUs (AMD EPYC), summing to 22 s.", "Together these used 5.7 vCPU-minutes."]}}